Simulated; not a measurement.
{"formula": "La3Cd2As6", "space_group": "C2/m", "property": "plasma frequency and Fermi velocity", "method": {"name": "r²SCAN", "program": "The DFT code and BoltzTraP2 26.3.1", "known_error": "In our tests on 28 metals, its plasma frequencies missed the measured ones by 13% in the median and were mostly too high, most of all in the magnets Fe and FeSn, at 1.7 and 2.6 times the measured."}, "notes": ["BoltzTraP2 interpolated the bands from 16034 irreducible k-points. The sums over the Fermi surface are at 300 K, without spin–orbit coupling. The plasma frequency is Drude's, unscreened. All electrons are taken to have one mean free path λ, which isn't calculated. Correlations that make electrons heavier are left out."], "values": {"plasma_frequency_eV": 4.08, "rms_fermi_velocity_1e5_m_per_s": 12.1, "resistivity_times_mean_free_path_1e-16_ohm_m2": 36.9, "lowest_plasma_frequency_eV": 0.48, "highest_plasma_frequency_eV": 4.99, "resistivity_times_mean_free_path_along_best_axis_1e-16_ohm_m2": 24.7, "resistivity_times_mean_free_path_along_worst_axis_1e-16_ohm_m2": null}, "structure": {"cell": {"a": 22.043, "b": 4.098, "c": 12.325, "beta": 100.74}, "sites": [["La", "4i", 0.1089, 0, 0.5387], ["La", "4i", 0.1082, 0, 0.8672], ["La", "4i", 0.1091, 0, 0.2029], ["Cd", "4i", 0.2509, 0, 0.1038], ["Cd", "4i", 0.2509, 0, 0.3963], ["As", "2a", 0, 0, 0], ["As", "2d", 0, 0.5, 0.5], ["As", "4i", -0.0011, 0, 0.6659], ["As", "4i", 0.3314, 0, 0.61], ["As", "4i", 0.3317, 0, 0.9446], ["As", "4i", 0.3399, 0, 0.2796], ["As", "4i", 0.5009, 0, 0.1667]], "relaxed_in": "r²SCAN", "starting_structure": "a measured one from the Crystallography Open Database"}, "ground_state": {"method": "r²SCAN", "program": "dft", "energy_above_hull_meV_per_atom": 15, "magnetic_order": "none"}, "notes_on_the_results": {"notes": ["The plasma frequency is 4.99 eV along b, 4.98 along c and 0.48 normal to the bc plane, with a root mean square of 4.08. On their own k-mesh, these sums have 0.11 states per eV and atom at the Fermi level.", "The resistivity times λ is 24.7 × 10⁻¹⁶ Ω m² along c, 24.8 along b and 2100 normal to the bc plane, with a harmonic mean of 36.9. A product of over 999 isn't given as a value, since it is only rough, and the k-mesh's noise can make it far too low."]}, "run_times": {"this_property": ["r²SCAN single point with band energies, 33 runs (22 atoms, 120 k-points): from 37 s (bands at 43 k-points) to 5.5 min (bands at 1,047 k-points) on 16 vCPUs (AMD EPYC), summing to 1.7 h.", "BoltzTraP2, band interpolation and Boltzmann transport, 5 runs (22 atoms, 5 bands): from 4 s (314 irreducible k-points) to 27 s (2,378 irreducible k-points) on 4 vCPUs (AMD EPYC), summing to 47 s.", "BoltzTraP2, band interpolation and Boltzmann transport, 2 runs (22 atoms, 5 bands): 2.2 min (7,326 irreducible k-points) and 14 min (16,034 irreducible k-points) on 32 vCPUs.", "Together these used 37 vCPU-hours."]}}